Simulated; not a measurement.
{"conductor": "Al3Hf (D022)", "space_group": "I4/mmm (139)", "shape": "a free-standing wire along [110]", "atoms_in_the_bare_cut's_repeat": "Al12Hf4", "nominal_diameter_nm_at_r²SCAN's_lattice": 0.79, "series": ["The wires of Al3Hf (D022) along [110]", "Conductors' bare wires of about 0.8 nm in diameter"], "about": "The ballistic conductance counts the channels that are open along the current, with the atoms at rest. It's the most that this perfect periodic structure could pass, with ideal contacts, and isn't a resistivity: a real line conducts far less once it's longer than a mean free path, and roughness can scatter its surface's states most.", "method": "Plane-wave PAW DFT in VASP, in r²SCAN, PBEsol, RPBE and PBEsol+SOC, at 450 eV, with the datasets Al and Hf_pv, about 11 Å of vacuum and no dipole correction. The structure is r²SCAN's, and in PBEsol and RPBE it's scaled evenly to that method's own bulk volume, without being relaxed again. PBEsol+SOC adds spin–orbit coupling to PBEsol's converged potential, without further self-consistency. The self-consistent run, which gives the work function, has a Gaussian smearing of 0.06 eV, and k-points that span 60 Å or more. In its fixed potential we took the bands and their slopes at 36 k-points in r²SCAN, on a mesh that is 3 times as fine near the Fermi level. Our own script then continued each level linearly across its cell of that mesh, found the chemical potential at 300 K, and averaged the number of open channels over the electrons' energies. The bulk's values are calculated likewise, along the same direction. The nominal diameter and cross-section are those of a cylinder that holds the conductor's atoms at the bulk's mean volume for an atom. The excess energy is at 0 K, over as much of the bulk crystal as its atoms make. 1 fΩ m² is 10⁻¹⁵ Ω m², and one quantum is 77.5 µS.", "structure_found_by": "Of the round cuts of about this diameter through the crystal, we took the one that breaks the fewest bonds for its girth and keeps near the formula, by a count of bonds and not by DFT. It keeps r²SCAN's bulk lattice along its axis, in the shortest repeat. PBEsol relaxed all its atoms, both as cut and from a shaken start with no symmetry. The shaken one ended no lower, to within 6 meV, so r²SCAN then relaxed the other. Longer repeats and other packings weren't searched, so it needn't be the lowest form, and a real wire might reconstruct or break up. r²SCAN's relaxation has 0.1 eV of smearing, and k-points that span 80 Å or more. With those it also tried a start with parallel moments and one with mixed signs. No moment of 0.1 μB stayed that lowers the cell by 3 meV. r²SCAN's final run at that structure had no spin and a conductance along [110] of 0.294 per fΩ m². Another start ended 11 meV lower, with a largest moment of 0.08 μB and a conductance along [110] of 0.263 per fΩ m². On k-points that span 150 Å, a new start gained 10.3 meV at best. We then relaxed it once more, from that other start, with those k-points and the final run's smearing, and with each stage taking the last one's density. It then lay 10 meV below the first of those two states. The results are all at this last structure, where the other methods have no spin, unless a start from r²SCAN's moments, scaled up, ended over 3 meV lower, and a gain of under 30 meV held on denser k-points (PBEsol+SOC had no such start). Another magnetic order may be lower still.", "tests": "Our sums gave free electrons' exact conductance within 1% in one, two and three dimensions, but they can miscount at a node or a small gap, usually upwards, unless the mesh there is very fine. Several metals' bulk conductances are within about 1% of those that a second code, our DFT code, gave by another method, and CoSi's and CuAl2's within 3%. A finer mesh moved most tested bulks' by at most about 1%. In six wires, of Cu, Ru, Mo, NiAl, CoSi and NbAs, a cutoff of 600 eV, 5 Å more vacuum or denser k-points in the self-consistent run moved r²SCAN's conductance by at most 1.3%, its excess energy by 0.2% and its work function by 0.09 eV (2%). Two other settings matter more. ", "lab_check": "The conductance hasn't been checked against measurements. The work functions missed our check, on 24 clean faces of ten elements, in films of 1.5 nm or more, against Derry, Kern and Worth's recommended values (as arXiv:1902.07811 quotes them). On average r²SCAN's were 0.28 eV (5.9%) off, PBEsol's 0.20 eV (4.2%) and RPBE's 0.41 eV (8.7%), mostly too low, where our mark was 5%. Their changes between faces were 38 to 43% off, against a mark of 35%, though about 89% had the right sign.", "doubts": ["Some of these results are doubtful; see the notes after them."], "results": {"r²SCAN": {"ballistic_conductance_along": {"[110]": {"in_quanta_of_2e2_over_h": 1.66, "per_area_of_the_cross_section_per_fOhm_m2": 0.263, "the_bulk's_per_fOhm_m2": 0.465, "over_the_bulk's": 0.565, "quanta_with_the_chemical_potential_shifted_by_eV": {"-0.2": 3.99, "-0.1": 3.25, "+0.1": 2.11, "+0.2": 2.32}, "percent_in_the_up_spin": 34, "conductivity_over_the_bulk's_if_all_states_had_one_lifetime": 0.288}}, "density_of_states_at_the_chemical_potential_per_eV_and_atom_of_the_conductor": 0.237, "the_bulk's_density_of_states": 0.289, "work_function_eV": 3.9, "excess_energy_eV_per_atom": 0.977, "excess_energy_per_nominal_surface_J_m2": 1.82, "moments_in_the_atoms'_spheres_muB": {"least": 0.0, "most": 0.08, "sum": 0.2}}, "PBEsol": {"lengths_scaled_by": 0.999, "ballistic_conductance_along": {"[110]": {"in_quanta_of_2e2_over_h": 2.02, "per_area_of_the_cross_section_per_fOhm_m2": 0.32, "the_bulk's_per_fOhm_m2": 0.462, "over_the_bulk's": 0.692, "quanta_with_the_chemical_potential_shifted_by_eV": {"-0.2": 3.92, "-0.1": 2.86, "+0.1": 2.37, "+0.2": 2.95}, "conductivity_over_the_bulk's_if_all_states_had_one_lifetime": 0.307}}, "density_of_states_at_the_chemical_potential_per_eV_and_atom_of_the_conductor": 0.43, "the_bulk's_density_of_states": 0.31, "work_function_eV": 3.91, "excess_energy_eV_per_atom": 1.009, "excess_energy_per_nominal_surface_J_m2": 1.88}, "RPBE": {"lengths_scaled_by": 1.0134, "ballistic_conductance_along": {"[110]": {"in_quanta_of_2e2_over_h": 1.9, "per_area_of_the_cross_section_per_fOhm_m2": 0.292, "the_bulk's_per_fOhm_m2": 0.454, "over_the_bulk's": 0.643, "quanta_with_the_chemical_potential_shifted_by_eV": {"-0.2": 4.3, "-0.1": 3.37, "+0.1": 1.57, "+0.2": 2.38}, "conductivity_over_the_bulk's_if_all_states_had_one_lifetime": 0.284}}, "density_of_states_at_the_chemical_potential_per_eV_and_atom_of_the_conductor": 0.509, "the_bulk's_density_of_states": 0.316, "work_function_eV": 3.77, "excess_energy_eV_per_atom": 0.853, "excess_energy_per_nominal_surface_J_m2": 1.55}, "PBEsol+SOC": {"lengths_scaled_by": 0.999, "ballistic_conductance_along": {"[110]": {"in_quanta_of_2e2_over_h": 1.22, "per_area_of_the_cross_section_per_fOhm_m2": 0.193, "the_bulk's_per_fOhm_m2": 0.456, "over_the_bulk's": 0.423, "quanta_with_the_chemical_potential_shifted_by_eV": {"-0.2": 3.33, "-0.1": 2.9, "+0.1": 2.24, "+0.2": 2.52}, "conductivity_over_the_bulk's_if_all_states_had_one_lifetime": 0.134}}, "gap_eV": 0.03, "density_of_states_at_the_chemical_potential_per_eV_and_atom_of_the_conductor": 0.403, "the_bulk's_density_of_states": 0.309}}, "agreement_on_the_conductance_per_area": {"[110]": {"range_across_methods_as_percent_of_their_mean": 48, "it_is": "below the bulk's in every method"}}, "inside_the_wire": {"about": "In r²SCAN. The shares of the conductance along [110] weigh each state by its projections on the atoms' spheres, which favour d orbitals.", "a_bond_joins_atoms_of_the_ideal_cut_within_A": 3.33, "percent_of_the_bulk's_bonds_lost": 33, "mean_change_in_a_bond's_length_percent": -2.6, "widest_distance_across_between_nuclei_A": 6.3, "percent_of_atoms_that_lost_a_bond": 88, "percent_of_the_conductance_on_those": 98}, "structure_in_r²SCAN": {"repeat_A": [[5.5422, 0.0, 0.0]], "currents'_directions": {"[110]": [1.0, 0.0, 0.0]}, "atoms_A": [["Al", 4.157, 4.675, 8.575], ["Al", 1.386, 4.675, 8.575], ["Hf", 0.0, 3.17, 6.5], ["Al", 2.771, 3.166, 6.506], ["Hf", 2.77, 6.18, 6.5], ["Al", 0.0, 6.184, 6.506], ["Al", 1.444, 1.953, 8.636], ["Al", 4.098, 1.953, 8.636], ["Al", 1.386, 4.675, 4.65], ["Al", 4.157, 4.675, 4.65], ["Al", 1.327, 7.396, 8.636], ["Al", 4.215, 7.397, 8.636], ["Hf", 2.771, 3.406, 10.783], ["Al", 0.0, 3.194, 10.492], ["Hf", 0.0, 5.944, 10.783], ["Al", 2.771, 6.155, 10.492]]}, "notes_on_the_results": {"doubts": ["It has moments in r²SCAN, unlike the bulk in these runs. r²SCAN tends to overestimate a metal's moments, so they may be too large or spurious.", "Only r²SCAN's values are of a state with spin, as the other methods' final runs have none, which is part of their spread.", "In r²SCAN two starts ended in different states of the spins, and this is the lowest that we found.", "In r²SCAN and RPBE the conductance changes by over half within 0.1 eV of the chemical potential, so a small error in the levels would move it much.", "In PBEsol+SOC it has a gap, so only thermal carriers conduct, and their number is very unsure, as these functionals usually underestimate gaps. The work function is then counted from within that gap."]}, "run_times": ["r²SCAN relaxation of a bulk crystal, in VASP, 2 runs (4 atoms): 52 to 136 s each on 16 vCPUs (AMD EPYC).", "r²SCAN bands of a bulk crystal, in VASP (4 atoms): 878 s on 32 vCPUs (AMD EPYC).", "PBEsol relaxation of a bulk crystal, in VASP, 2 runs (4 atoms): 27 to 42 s each on 16 vCPUs (AMD EPYC, Intel Xeon).", "PBEsol bands of a bulk crystal, in VASP (4 atoms): 510 s on 32 vCPUs (AMD EPYC).", "RPBE relaxation of a bulk crystal, in VASP, 2 runs (4 atoms): 23 to 39 s each on 16 vCPUs (AMD EPYC, Intel Xeon).", "RPBE bands of a bulk crystal, in VASP (4 atoms): 536 s on 32 vCPUs (AMD EPYC).", "PBEsol bands with spin–orbit coupling of a bulk crystal, in VASP (4 atoms): 1,892 s on 32 vCPUs (AMD EPYC).", "PBEsol relaxation of a wire, in VASP, 2 runs (16 atoms): 101 to 196 s each on 32 vCPUs (AMD EPYC, Intel Xeon).", "r²SCAN relaxation of a wire, in VASP (16 atoms): 352 s on 32 vCPUs (AMD EPYC).", "r²SCAN single point of a wire, in VASP, 8 runs (16 atoms): 134 to 1,534 s each on 32 vCPUs (AMD EPYC, Intel Xeon).", "r²SCAN bands of a wire, in VASP, 2 runs (16 atoms): 702 to 1,969 s each on 32 vCPUs (AMD EPYC, Intel Xeon).", "r²SCAN single point of a bulk crystal, in VASP (4 atoms): 269 s on 16 vCPUs (AMD EPYC).", "PBEsol bands of a wire, in VASP, 2 runs (16 atoms): 210 to 264 s each on 32 vCPUs (AMD EPYC).", "PBEsol single point of a bulk crystal, in VASP (4 atoms): 78 s on 16 vCPUs (AMD EPYC).", "RPBE bands of a wire, in VASP, 2 runs (16 atoms): 286 to 300 s each on 32 vCPUs (AMD EPYC).", "RPBE single point of a bulk crystal, in VASP (4 atoms): 124 s on 16 vCPUs (AMD EPYC).", "PBEsol bands with spin–orbit coupling of a wire, in VASP, 2 runs (16 atoms): 827 to 948 s each on 32 vCPUs (AMD EPYC, Intel Xeon).", "r²SCAN relaxation and then bands of a wire, in VASP (16 atoms): 2,695 s on 32 vCPUs (Intel Xeon).", "PBEsol single point of a wire, in VASP (16 atoms): 90 s on 32 vCPUs (Intel Xeon).", "RPBE single point of a wire, in VASP (16 atoms): 116 s on 32 vCPUs (Intel Xeon)."]}